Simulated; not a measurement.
{"formula": "Fe3CrV2(PO4)6", "space_group": "P1", "property": "effective masses", "method": {"name": "r²SCAN+U without spin–orbit coupling or phonons, as the bare bands' conductivity masses, averaged over each edge's carriers at 300 K", "program": "The DFT code and BoltzTraP2 26.3.1"}, "notes": ["A carrier's mass is the harmonic mean over directions.", "The distance to the next band is the least at one k-point, among the states within 0.1 eV of the edge.", "A density-of-states mass is that of one band with both spins which would hold as many carriers.", "The moments are held in their order, which a real crystal may have lost at 300 K. Another order, even of nearly the same energy, can halve or double a heavy mass.", "Values are capped at 50 mₑ. A heavier mass is only rough, and the interpolation's noise can make it far too light.", "These masses can depend strongly on the U, and with the same U two codes differed by a quarter in one of our tests. Real carriers in such a crystal may hop as small polarons, which are left out.", "Coordinates of k are in the reciprocal axes of the conventional cell.", "The remaining notes are on the crystal's structure and ground state.", "In our tests on oxides, the gap in r²SCAN with a U missed measured ones by 0.5 eV on average, and was about as often too wide as too narrow.", "r²SCAN+U can choose the wrong magnetic order, or give one to a crystal that really has none.", "With a U, an order of the d orbitals can distort a crystal far more than it really does."], "caution": "Some of these results are doubtful; see the notes after them.", "values": {"electron_mass_mₑ": "over 50", "electron_masses_by_direction_mₑ": {"at 4° from a": "over 50", "at 12° from the normal to the ac plane": "over 50", "at 8° from the normal to the ab plane": "over 50"}, "electron_density_of_states_mass_mₑ": 16, "effective_density_of_conduction_states_at_300_K_per_cm3": 1.6e+21, "conduction_bottom_at": "zone-boundary point k = (0, 0.5, 0.5)", "distance_to_the_next_conduction_band_of_its_spin_eV": 0.9, "distance_to_the_conduction_bottom_of_the_other_spin_eV": 0.11, "hole_mass_mₑ": 19, "hole_masses_by_direction_mₑ": {"at 18° from [10−1]": 11, "at 13° from [01−1]": 24, "at 8° from [111]": 38}, "hole_density_of_states_mass_mₑ": 7.7, "effective_density_of_valence_states_at_300_K_per_cm3": 5.3e+20, "valence_top_at": "zone-boundary point k = (0, 0.5, 0.5)", "distance_to_the_next_valence_band_of_its_spin_eV": 0.01, "distance_to_the_valence_top_of_the_other_spin_eV": 0.33}, "structure": {"cell": {"a": 8.299, "b": 8.301, "c": 8.377, "alpha": 61.71, "beta": 61.73, "gamma": 62.06}, "sites": [["Fe", "1a", 0, 0, 0], ["Fe", "1a", 0.2102, 0.2098, 0.2035], ["Fe", "1a", 0.5009, 0.5003, 0.5001], ["Cr", "1a", 0.714, 0.7139, 0.7094], ["V", "1a", 0.3549, 0.354, 0.352], ["V", "1a", 0.8572, 0.8558, 0.852], ["P", "1a", 0.1051, 0.8047, 0.3988], ["P", "1a", 0.309, 0.6043, 0.8978], ["P", "1a", 0.4044, 0.1043, 0.8037], ["P", "1a", 0.6056, 0.9025, 0.3084], ["P", "1a", 0.8066, 0.4024, 0.1011], ["P", "1a", 0.9011, 0.3105, 0.6017], ["O", "1a", 0.0316, 0.8473, 0.2448], ["O", "1a", 0.1037, 0.7599, 0.9115], ["O", "1a", 0.1064, 0.2944, 0.4481], ["O", "1a", 0.1775, 0.9617, 0.3569], ["O", "1a", 0.249, 0.0286, 0.8486], ["O", "1a", 0.2598, 0.6012, 0.4132], ["O", "1a", 0.2912, 0.4508, 0.1009], ["O", "1a", 0.3479, 0.5302, 0.7453], ["O", "1a", 0.3653, 0.1737, 0.9596], ["O", "1a", 0.4186, 0.2589, 0.6026], ["O", "1a", 0.4514, 0.1081, 0.2906], ["O", "1a", 0.4652, 0.6778, 0.8539], ["O", "1a", 0.5285, 0.749, 0.3499], ["O", "1a", 0.6036, 0.4153, 0.2559], ["O", "1a", 0.6099, 0.9493, 0.7874], ["O", "1a", 0.6756, 0.8608, 0.4644], ["O", "1a", 0.7496, 0.3498, 0.5251], ["O", "1a", 0.7604, 0.9163, 0.1058], ["O", "1a", 0.7921, 0.6075, 0.9456], ["O", "1a", 0.8505, 0.2488, 0.0257], ["O", "1a", 0.8569, 0.4662, 0.674], ["O", "1a", 0.9134, 0.1059, 0.7575], ["O", "1a", 0.9507, 0.7888, 0.602], ["O", "1a", 0.9623, 0.362, 0.1725]], "relaxed_in": "r²SCAN+U (U = 2.5 eV on Fe, 1 eV on Cr and 1 eV on V)", "starting_structure": "a calculated one from the Materials Project"}, "ground_state": {"method": "r²SCAN+U", "program": "dft", "energy_above_hull_meV_per_atom": 39, "magnetic_order": "ferrimagnetic"}, "notes_on_the_results": {"notes": ["Electrons, whose edge lies at the zone-boundary point k = (0, 0.5, 0.5): 120 mₑ at 4° from a, 500 at 12° from the normal to the ac plane and 3200 at 8° from the normal to the ab plane, with a harmonic mean of 290. Their density-of-states mass, that of one band with both spins which would hold as many carriers as all their valleys do, is 16.3 mₑ. At the edge's own wavevector, the next band of its spin lies 0.92 eV higher. Among the states within 0.1 eV of the edge, that vertical distance falls to about 0.90 eV. The other spin's edge lies about 0.11 eV higher.", "The gap of these bands, 1.49 eV, is well under HSE06's, 3.10, but HSE06 can overstate the gaps of such compounds, so either may be the nearer.", "The remaining notes are on the crystal's structure and ground state.", "The crystal's structure is within 0.1 Å of space group R3.", "The crystal's relaxation began in space group R3 with 36 atoms in the primitive cell, and didn't keep that symmetry."], "on_the_method": {"known_error": "We have no test on magnets or on bands as narrow as its electrons' and holes', whose masses depend strongly on the functional and the U, and whose real carriers often hop as small polarons."}}, "run_times": {"this_property": ["r²SCAN+U single point with band energies, 4 runs (36 atoms, 5×5×5 k-mesh, spin-polarised): from 1.9 min (bands at 63 k-points) to 6.8 min (bands at 320 k-points) on 16 vCPUs (AMD EPYC), summing to 18 min.", "BoltzTraP2, band interpolation and Boltzmann transport (36 atoms, 8 bands, 320 irreducible k-points): 3 s on 4 vCPUs (AMD EPYC).", "Together these used 4.9 vCPU-hours."]}}